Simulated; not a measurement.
{"formula": "Eu2Zn2P3", "space_group": "C2/m", "property": "orbital make-up of the electronic states", "method": {"name": "r²SCAN, with Löwdin's projections of the states", "program": "our DFT code", "known_error": "In our tests on 61 crystals, our DFT code and VASP agreed within 0.05 eV on a centre and 1 point on a share nine times in ten, but another choice of orbitals often changes a share by 10 to 60% of itself, and typically moves a centre by 0.1 eV, or by 0.3 for an early metal's d and 0.7 for a metal's p."}, "notes": ["Our DFT code projects the states on free atoms' orbitals, made orthogonal by Löwdin's method, and our own script averages over energy, so counts and shares are approximate.", "A shell's centre is the mean energy of the middle 80% of its filled states, over all its element's atoms, and its marks are the means around their 10% and 90% points. Its count includes its share of the bonds, so a formally empty shell has one too.", "In our tests against measurement (in arXiv:1505.05245 and arXiv:2007.11150), r²SCAN put the d states of Zn and Cd 1.6 to 3.2 eV too high.", "Energies are from the Fermi level, and states are counted down to −12 eV, or −17 for Eu 5d, Zn 3d and P 3p. A shell may have gaps between its marks, so its centre is a mean and needn't be a level. Weight in a distant band can pull a mark far out, and the centre too.", "Densities of states are of both spins, and are converged to about 5%, except beside narrow peaks and in dips. Those at the Fermi level are averaged over about 0.1 eV, so beside a steep edge they take in its tail.", "The rest of the states lies in shells that aren't named, such as most elements' outer s, or in no orbital, as between the atoms. Most metals' empty p shells aren't projected on, so their neighbours' counts and shares take in part of that weight.", "The d shell of Eu is wide enough to take in part of the neighbours' states, so its weight in the filled states and at the Fermi level can be too high.", "These states are calculated without spin–orbit coupling, which would split Eu 4f.", "The remaining notes are on the crystal's structure and ground state.", "r²SCAN can make the volume of a compound of divalent Eu 5% too small.", "r²SCAN can choose the wrong magnetic order in a metal."], "caution": "The crystal's structure or ground state is in some doubt; see the notes after the results.", "values": {"filled_shells": {"Eu 5d": {"electrons_per_atom": 1.7, "centre_eV": null, "lower_mark_eV": null, "upper_mark_eV": -1.3}, "Eu 4f": {"electrons_per_atom": 6.9, "centre_eV": -0.43, "lower_mark_eV": -0.6, "upper_mark_eV": -0.3}, "Zn 3d": {"electrons_per_atom": 10.0, "centre_eV": -8.17, "lower_mark_eV": -8.4, "upper_mark_eV": -7.8}, "P 3p": {"electrons_per_atom": 4.1, "centre_eV": -3.55, "lower_mark_eV": -6.4, "upper_mark_eV": -1.9}}, "states_at_the_fermi_level_per_eV_per_atom": 0.13, "mean_states_per_eV_per_atom_in_ranges_from_the_fermi_level": {"−1.5 to 0 eV": 1.37, "−0.3 to 0 eV": 0.75, "0 to 0.3 eV": 0.16, "0 to 1.5 eV": 0.34}, "shares_at_the_fermi_level_percent": {"Eu 4f": 53, "Eu 5d": 21, "P 3p": 17, "Zn 3d": 1, "the rest": 9}, "states_at_the_fermi_level_per_eV_per_atom_of_its_element": {"Eu 5d": 0.096, "Eu 4f": 0.24, "Zn 3d": 0.003, "P 3p": 0.051}}, "structure": {"cell": {"a": 15.428, "b": 4.095, "c": 11.436, "beta": 126.58}, "sites": [["Eu", "4i", 0.1068, 0, 0.4502], ["Eu", "4i", 0.2299, 0, 0.8332], ["Zn", "4i", 0.0906, 0, 0.1527], ["Zn", "4i", 0.4567, 0, 0.1828], ["P", "4i", 0.1117, 0, 0.9599], ["P", "4i", 0.3483, 0, 0.7026], ["P", "4i", 0.4274, 0, 0.38]], "relaxed_in": "r²SCAN", "starting_structure": "a measured one from the Crystallography Open Database"}, "ground_state": {"method": "r²SCAN", "program": "our DFT code", "energy_above_hull_meV_per_atom": 0, "magnetic_order": "ferromagnetic"}, "notes_on_the_results": {"notes": ["Part of Eu 5d lies far down, among the s bands, which pull its lower mark down to −11.4 eV, and can pull its centre too, which comes out at −4.53 eV, so neither is given as a value.", "Within 1.5 eV of the Fermi level the density of states, per eV and atom and averaged over about 0.1 eV, is highest (6.55) at −0.45 eV. It stays above half of that from −0.58 to −0.28 eV. Within 1.5 eV of the Fermi level it is lowest (0.033) at −1.05 eV.", "The remaining notes are on the crystal's structure and ground state.", "r²SCAN puts europium's filled 4f states too high, which often closes a gap, and then makes its magnetic order unreliable. In that functional the crystal's electrons nearly fill whole bands, so the real one may well be a semiconductor."]}, "run_times": {"this_property": ["Our DFT code, r²SCAN single point with density of states (14 atoms, 9×9×9 k-mesh, 17×17×17 k-mesh for the density of states, spin-polarised): 7.7 min on 16 vCPUs (AMD EPYC)."]}}